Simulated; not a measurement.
{"formula": "CsHSO4", "space_group": "P2_1/m", "property": "relaxed structure and formation energy", "method": {"name": "r²SCAN", "program": "dft", "known_error": "On oxides and halides in our tests, it missed measured formation enthalpies by 0.07 eV per atom and volumes by 1% on average. Its competing phases and elements may have used any of our builds. Put on one zero, their energies agreed within 0.13 meV per atom in nine of ten, but about one magnetic run in fifty ended in another state."}, "notes": ["A learned potential took the relaxation's first steps, and DFT finished it. No distortion of lower symmetry was looked for, except any that an order of spins or orbitals brings, so the crystal may be unstable against one.", "The hull is built from a list of measured and predicted phases of these elements, in the same method. Most of those were relaxed by a learned potential and then loosely by DFT, which in a few left the potential's cell as it was.", "A label such as O1 counts that element's sites, in the structure's order.", "The formation energy is relative to bcc Cs, H₂ molecules, orthorhombic S₈ and O₂ molecules.", "A real form can lie above another if it is made at high pressure or temperature. DFT can also misrank two forms, as r²SCAN puts rutile above anatase, and hcp Co above bcc.", "The gap in r²SCAN is typically 20 to 30% too narrow, by our tests."], "values": {"formation_energy_eV_per_atom": -1.664, "energy_above_hull_meV_per_atom": 11, "cohesive_energy_eV_per_atom": 4.14, "band_gap_eV": 6.49, "gap_is_direct": true, "least_direct_gap_eV": 6.49, "density_g_per_cm3": 3.37, "volume_Å3_per_atom": 16.18, "magnetic_order": "none", "dimensions_of_bonding": 3, "is_polar": false, "nearest_neighbours_Å": {"H–O": 1.2, "S–O": 1.44, "Cs–O": 3.13}, "neighbours": {"Cs": "10 O at 3.13 to 3.43 Å [2 more O at 3.77 Å]", "H": "2 O at 1.20 Å (180° apart)", "S": "4 O (1 at 1.44, 1 at 1.45 and 2 at 1.53 Å)", "O1": "1 S at 1.44 Å and 3 Cs (1 at 3.14 and 2 at 3.43 Å)", "O2": "1 S at 1.45 Å and 3 Cs (1 at 3.13 and 2 at 3.26 Å)", "O3": "1 H at 1.20 Å, 1 S at 1.53 Å and 2 Cs at 3.15 and 3.39 Å"}, "lowest_mixture_of_other_formulas": [{"formula": "Cs3(HSO4)(SO4)", "space_group": "Cm", "share_of_atoms": 0.5, "formation_energy_eV_per_atom": -1.859, "structure_is_by_analogy": true}, {"formula": "Cs(H2SO4)(HSO4)", "space_group": "P2_1/c", "share_of_atoms": 0.5, "formation_energy_eV_per_atom": -1.453, "structure_is_from": "the Materials Project"}], "energy_above_that_mixture_meV_per_atom": -8}, "measured": ["Measured on CsHSO4 (P21/c): density 3.352 g/cm³ (289 K).", "Measured on CsHSO4 (P21/c): formation enthalpy -1158.1 kJ/mol, or -1.7147 eV/atom (298 K).", "Measured on CsHSO4 (P21/c): formation enthalpy -274 kcal/mol (298 K).", "Measured on CsHSO4 (P21/c): volume 16.31 Å³/atom (diffraction).", "Measured on CsHSO4 (P21/c): volume 16.35 Å³/atom (diffraction)."], "structure": {"cell": {"a": 5.513, "b": 5.812, "c": 7.211, "beta": 101.35}, "sites": [["Cs", "2e", 0.4881, 0.25, 0.286], ["H", "2a", 0, 0, 0], ["S", "2e", 0.0462, 0.25, 0.7615], ["O", "2e", 0.183, 0.25, 0.61], ["O", "2e", 0.7781, 0.25, 0.7048], ["O", "4f", 0.1269, 0.0406, 0.8862]], "relaxed_in": "r²SCAN", "before_relaxation": {"source": "a calculated one from the Materials Project", "space_group": "P2_1/m", "cell": {"a": 5.603, "b": 5.946, "c": 7.297, "beta": 100.16}, "sites": [["Cs", "2e", 0.4862, 0.25, 0.2847], ["H", "2a", 0, 0, 0], ["S", "2e", 0.0456, 0.25, 0.7593], ["O", "2e", 0.1874, 0.25, 0.6108], ["O", "2e", 0.782, 0.25, 0.7013], ["O", "4f", 0.1223, 0.0433, 0.8831]]}}, "notes_on_the_results": {"notes": ["The crystal lies 11 meV per atom above another structure of this formula, one from the Materials Project in space group P2_1/c. That structure has a formation energy of −1.675 eV per atom and 16.4 Å³ per atom, and is listed with 28 atoms in its primitive cell. On its own mesh of k-points, that structure's gap is 6.3 eV in r²SCAN. The Materials Project or the COD lists a sample in that space group.", "The relaxed crystal is itself among the listed phases, one from the Materials Project, and the Materials Project or the COD lists a sample in its space group.", "No moments survive from a start with parallel spins.", "The band gap is direct, at Γ."]}, "run_times": {"relaxation_and_ground_state": ["r²SCAN single point, 2 runs (14 atoms): 13 s (40 k-points, spin-polarised) and 16 s (160 k-points) on 4 vCPUs (AMD EPYC).", "r²SCAN relaxation (14 atoms, 40 k-points, 7 steps): 15 s on 4 vCPUs (AMD EPYC).", "r²SCAN single point with band energies (14 atoms, 40 k-points, bands at 97 k-points): 10 s on 16 vCPUs (AMD EPYC).", "r²SCAN single point with band energies (14 atoms, 40 k-points, bands at 5 k-points): 8 s on 4 vCPUs (AMD EPYC).", "Together these used 6.1 vCPU-minutes."]}}